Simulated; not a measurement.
{"step": "cyclo[CH(SiI3)CHCHCHCH]* → (Cp)* + SiI3*", "abbreviations": {"Cp": "cyclopentadienyl, C5H5"}, "face": "TaSi₂(10-12)", "about": "Part of a network of reactions for the thermal atomic layer deposition of TaSi2 on itself. The slab was cut from the crystal at rev-vdW-DF2's lattice (a = 4.800, c = 6.586 Å), and is 7.6 Å thick, with its lowest 52% of atoms held and Si outermost. In rev-vdW-DF2 it had the lowest surface energy of 24 endings of 6 low-index faces that aren't polar, each in its smallest cell, at chemical potentials midway between those of the film's equilibria with its two neighbouring solids. In rev-vdW-DF2's tests of this slab with Cl, CO and an adatom, a finer k-mesh than the energies' moved an energy of adsorption by up to 0.009 eV (0.6%), a wider cell (where the site was the same) by 0.01 eV (0.7%), and more held layers by 0.06 eV (3.8%), where the percentages are of those energies' mean size.", "method": "Plane-wave PAW DFT in our DFT code. rev-vdW-DF2 made the structures and vibrations, from starts that learned potentials proposed, and r²SCAN+rVV10, optB88-vdW and RPBE are single points on those structures. optB88-vdW is close kin to rev-vdW-DF2, so their agreement shows little, and RPBE has no dispersion, so it binds large fragments too weakly. A star marks what is adsorbed. Each fragment is alone in its cell on a clean face, where a film that grows is crowded and rough. Energies are electronic, with no zero-point energy unless they say so. The slab is Ta27Si60, with its lowest 45 atoms held, in a cell of 1.53 nm² by 27.5 Å, with a dipole correction. Its k-mesh is 2×2 shifted for structures and 3×3 shifted for energies, which are extrapolated from a Gaussian smearing of 0.2 eV. Each energy had a search for lower electronic states. rev-vdW-DF2's also tested for a magnet, and the other methods have spin only where it found one. Wavenumbers are with the slab held still, so by the reduced mass the stretch of a bond to one of its atoms is too low, by up to about half where that atom is much the lighter. Reactants and products are each at their lowest found, and apart, from runs that aren't among those timed here. For a metal complex that any cycle doses, a whole silane, H2, O2, O3 and N2O, that is only among the forms in which it lands from the gas. Free molecules and solids were relaxed in rev-vdW-DF2 too, in cells and meshes of their own, and each method has one cutoff for them and the slab. Atoms count as bonded within 1.22 times the sum of their covalent radii plus 0.1 Å, and hollows of different stacking aren't told apart.", "search": "The learned potential PET-MAD began 18 scans and 40 guesses with the bonds half made, and refined the lowest, which it also tried at 24 other places. Another learned potential climbed from 32 copies of the lowest tops. DFT tried 4 of the lowest paths, and a lower one may exist. Moves between sites and conformers are taken to be faster than the step. One calculator jumped between all these structures, which is the likely cause of any warning on its trajectory's energy.", "known_errors": ["Against 15 barriers of small molecules on Ru, Rh, Ir and NiAl, derived from measurements (three are those of functionals that match molecular beams, one of them RPBE), the mean absolute error was 0.41 eV (46% of the mean size) in rev-vdW-DF2, 0.50 (55%) in r²SCAN+rVV10, 0.35 (39%) in optB88-vdW and 0.16 (18%) in RPBE. On average rev-vdW-DF2 put the 7 from the gas 0.56 eV (77%) too low, the 5 splittings on the surface 0.29 eV (31%) too low and the 3 recombinations 0.28 eV (22%) too high. In rev-vdW-DF2, 29 differences between them of over 0.2 eV (0.87 on average) were 58% off, and 86% had the right sign. So rev-vdW-DF2 missed our pass mark (0.2 eV and 25%, with differences under 50% off and 85% right in sign). RPBE met it. Trends between faces are barely tested. No measured case had a halogen, a precursor or a large ligand, or was on Mo or a silicide.", "A random 162 steps were searched again on PET-MAD alone, about three times as hard and from another seed. In rev-vdW-DF2 its top was over 0.1 eV lower (about 14% of a typical barrier) in 24, and that much higher in 11. Only 10 of the lower ones were converged saddles that lead to the products, and those were at most 0.5 eV lower.", "As a test of the program alone, VASP made r²SCAN+rVV10 single points on the same structures for 1099 steps of smaller fragments without spin. Its barriers differed from our DFT code's by a mean 0.004 eV (0.6% of their mean size), and by at most 0.03."], "outcome": "The top is a saddle that was converged on DFT's forces, with a negative curvature along its mode. DFT relaxations from its two sides gave the structures before and after it. Those could stop at 0.05 eV/Å, so either may be a shelf and no true minimum.", "top_above_the_reactants_eV": {"rev-vdW-DF2": 0.84, "r²SCAN+rVV10": 1.14, "optB88-vdW": 0.88, "RPBE": 1.02, "range": "0.30 eV, 31% of their mean size (0.30 eV without RPBE)"}, "top_above_the_free_molecule_eV": {"rev-vdW-DF2": -0.63, "r²SCAN+rVV10": -0.52, "optB88-vdW": -0.61, "RPBE": 1.16, "range": "1.79 eV, 245% of their mean size (0.11 eV without RPBE)", "signs": "differ, but only by RPBE's"}, "reaction_energy_eV": {"rev-vdW-DF2": -0.7, "r²SCAN+rVV10": -0.56, "optB88-vdW": -0.62, "RPBE": -0.5, "range": "0.20 eV, 34% of their mean size (0.14 eV without RPBE)", "signs": "agree"}, "rates": {"about": "By transition-state theory, at kT/h over the highest in free energy of the top and the two sides, with no tunnelling, diffusion or count of equivalent paths. Where two fragments meet, a constant is per site, and is to be multiplied by both coverages. The adsorbate's atoms vibrate harmonically on a rigid slab, with imaginary modes and those under 50 cm⁻¹ raised to that, which understates the entropy of what is loosely bound.", "°C": [200, 300, 400], "forward": {"rev-vdW-DF2_zero_point_change_to_the_top_eV": -0.05, "rev-vdW-DF2_prefactor_over_the_top_at_300_°C_per_s": "1.0e+14", "log10_rate_constant_per_s": {"rev-vdW-DF2": [5.5, 7.0, 8.2], "r²SCAN+rVV10": [2.3, 4.5, 6.0], "optB88-vdW": [5.1, 6.7, 7.9], "RPBE": [3.6, 5.5, 6.8], "range": [3.2, 2.5, 2.2], "range_without_RPBE": [3.2, 2.5, 2.2]}}, "backward": {"rev-vdW-DF2_zero_point_change_to_the_top_eV": -0.02, "rev-vdW-DF2_prefactor_over_the_top_at_300_°C_per_s": "3.7e+12", "log10_rate_constant_per_s": {"rev-vdW-DF2": [-3.6, -0.8, 1.2], "r²SCAN+rVV10": [-5.3, -2.1, 0.1], "optB88-vdW": [-3.1, -0.4, 1.6], "RPBE": [-3.4, -0.6, 1.4], "range": [2.2, 1.7, 1.5], "range_without_RPBE": [2.2, 1.7, 1.5]}}, "from_the_gas": {"about": "Of an ideal gas that is trapped at every collision, and then either leaves or takes this step, on 15 sites a nm².", "collisions_per_site_and_s_at_10_Pa": [3700.0, 3400.0, 3100.0], "log10_chance_per_collision": {"rev-vdW-DF2": [-0.1, -0.6, -1.2], "r²SCAN+rVV10": [-0.7, -1.5, -2.0], "optB88-vdW": [-0.2, -0.8, -1.4], "RPBE": [-18.6, -16.3, -14.6], "range": [18.5, 15.7, 13.4], "range_without_RPBE": [0.6, 0.9, 0.8]}}}, "in_rev-vdW-DF2": {"apart": {"cyclo[CH(SiI3)CHCHCHCH]*": "C to 1 Si (×2); C to 1 Ta (×2)", "(Cp)*": "C to 1 Ta (×2); C to 1 Si", "SiI3*": "Si to 1 Ta; I to 1 Si and 1 Ta"}, "along_the_path": {"before": {"eV_against_the_top_on_the_structures_mesh": -0.35, "parting_Si2–C5_Å": 1.91, "bonded": "I to 1 Ta; C to 1 Si; C to 1 Ta"}, "top": {"eV_against_the_top_on_the_structures_mesh": 0.0, "parting_Si2–C5_Å": 2.33, "bonded": "I to 1 Si and 1 Ta; I to 1 Si; C to 1 Si; C to 1 Ta"}, "after": {"eV_against_the_top_on_the_structures_mesh": -0.7, "parting_Si2–C5_Å": 5.24, "bonded": "I to 1 Si and 1 Ta; I to 1 Si; C to 1 Ta (×2); C to 1 Si"}}, "at_the_top": {"bonds_to_the_slab_Å": {"I1–Si(s)": [2.95], "I1–Ta(s)": [3.01], "I3–Si(s)": [3.06], "C7–Si(s)": [2.01], "C13–Ta(s)": [2.6]}, "own_bonds_Å": {"I1–Si2": 2.82, "Si2–I3": 2.61, "Si2–I4": 2.54, "Si2–C5": 2.33, "C5–C7": 1.49, "C7–C9": 1.47, "C9–C11": 1.37, "C5–C13": 1.45, "C11–C13": 1.45}, "bader_charge_e": -0.9, "bader_charges_e": {"I1": -0.32, "Si2": 0.9, "I3": -0.35, "I4": -0.39, "C5": -0.2, "C7": -0.49, "C9": -0.06, "C11": -0.03, "C13": -0.2}, "work_function_eV": {"clean": 4.94, "with_it": 4.69}, "d_band_centre_of_the_bonded_atoms_when_clean_eV": 0.62, "largest_move_of_a_slab_atom_Å": 0.28, "wavenumbers_cm-1": "132i 18 27 28 36 47 51 71 84 96 102 128 172 175 217 256 298 308 488 594 717 745 790 815 885 894 922 959 1002 1019 1032 1086 1215 1243 1298 1354 1482 3011 3054 3086 3115 3135", "structure_Å": "I1 0.00 0.00 2.10; Si2 0.47 -2.43 3.46; I3 3.00 -2.60 2.83; I4 0.37 -1.50 5.81; C5 -0.57 -3.66 1.77; H6 0.06 -3.03 1.13; C7 -0.26 -5.11 1.92; H8 0.75 -5.45 2.16; C9 -1.44 -5.66 2.60; H10 -1.51 -6.68 2.98; C11 -2.46 -4.75 2.53; H12 -3.48 -4.91 2.87; C13 -2.00 -3.54 1.88; H14 -2.52 -2.59 1.99; Ta(s) 0.99 0.11 -0.74; Si(s) -1.38 -1.08 -0.26; Si(s) 2.74 -1.64 -0.06; Si(s) -0.63 -5.48 -0.02; Ta(s) -2.27 -3.47 -0.71"}}, "notes": ["cyclo[CH(SiI3)CHCHCHCH]* is taken as it lands from the gas, with no full bond from its Si to the slab. A form with one may be much lower, and may be the one in which it lands on another face.", "In RPBE the reactant lies above the free molecule at this structure, so that method's rates here mean little."], "run_times": ["a search for a fragment's poses with the learned potential PET-MAD (101 atoms): 834 s on 16 vCPUs (AMD EPYC).", "a search for a step's saddles with the learned potential PET-MAD (101 atoms): 2,385 s on 16 vCPUs (Intel Xeon).", "rev-vdW-DF2 search for a saddle and its ends in our DFT code, with the learned potential PET-MAD choosing the steps, 2 runs (101 atoms): 1,080 to 4,417 s each on 16 vCPUs (AMD EPYC, Intel Xeon).", "rev-vdW-DF2 relaxation of a slab in our DFT code (87 atoms): 36 s on 16 vCPUs (AMD EPYC).", "rev-vdW-DF2 single point on a slab in our DFT code, with a search for lower electronic states, 3 runs (87 to 101 atoms): 43 to 1,421 s each on 16 vCPUs (AMD EPYC, Intel Xeon).", "r²SCAN+rVV10 single point on a slab in our DFT code, with a search for lower electronic states, 2 runs (87 to 101 atoms): 309 to 384 s each on 16 vCPUs (AMD EPYC, Intel Xeon).", "optB88-vdW single point on a slab in our DFT code, with a search for lower electronic states, 2 runs (87 to 101 atoms): 86 to 106 s each on 16 vCPUs (AMD EPYC).", "RPBE single point on a slab in our DFT code, with a search for lower electronic states, 2 runs (87 to 101 atoms): 67 to 208 s each on 16 vCPUs (AMD EPYC, Intel Xeon).", "searches for saddles and their ends with a learned potential, and not DFT (101 atoms): 23 s on one shared H100.", "rev-vdW-DF2 force constants of an adsorbate by finite differences in our DFT code, 3 runs (101 atoms): 648 to 1,532 s each on 16 vCPUs (AMD EPYC, Intel Xeon)."]}